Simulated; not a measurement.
{"formula": "Ba3Rh2IrO9", "space_group": "R-3m", "property": "electric field gradients and quadrupole couplings", "method": {"name": "r²SCAN", "program": "dft", "known_error": "These runs use the DFT code's usual PAW data, as the ground state did."}, "notes": ["The gradients are for atoms at rest. Vzz is the tensor's principal value of largest size. A coupling is the size of eQVzz/h, for the isotope's tabulated quadrupole moment Q (Stone, IAEA, INDC(NDS)-0833, 2021). A site's number counts its element's sites in the structure's order.", "Spin–orbit coupling is left out, which can move the gradients at and beside Ir. In our tests it moved some heavy elements' by next to nothing, and Bi's in Bi₂Se₃ by over half.", "The gradients are those of the magnetic state, whose order, uneven filling of the orbitals or slight distortion can give a site a gradient or an asymmetry that the structure's symmetry forbids. Where it makes a site's atoms differ, the largest is given. An NQR line leaves out the hyperfine field of that order, which would split it.", "The remaining notes are on the crystal's structure and ground state.", "Without a U, r²SCAN can turn an insulating oxide or halide with moments into a metal.", "r²SCAN can give a metal moments that are too large, or that the real one lacks, and can choose the wrong order."], "caution": "Some of these results are doubtful; see the notes after them.", "values": {"sites": {"Ba1": {"Vzz_1e21_V_per_m2": 7.29, "asymmetry": 0.0, "isotope": "137Ba", "quadrupole_coupling_size_MHz": 41.6, "highest_NQR_line_MHz": 20.8}, "Ba2": {"Vzz_1e21_V_per_m2": 5.44, "asymmetry": 0.0, "isotope": "137Ba", "quadrupole_coupling_size_MHz": 31.0, "highest_NQR_line_MHz": 15.5}, "Rh": {"Vzz_1e21_V_per_m2": 10.5, "asymmetry": 0.0}, "Ir": {"Vzz_1e21_V_per_m2": 35.4, "asymmetry": 0.0, "Vzz_axis": "along c", "isotope": "191Ir", "quadrupole_coupling_size_MHz": 698, "highest_NQR_line_MHz": 349}, "O1": {"Vzz_1e21_V_per_m2": 13.9, "asymmetry": 0.11, "isotope": "17O", "quadrupole_coupling_size_MHz": 8.61, "highest_NQR_line_MHz": 2.58}, "O2": {"Vzz_1e21_V_per_m2": -11.3, "asymmetry": 0.24, "isotope": "17O", "quadrupole_coupling_size_MHz": 7.0, "highest_NQR_line_MHz": 2.08}}}, "structure": {"cell": {"a": 5.774, "c": 21.695}, "sites": [["Ba", "3a", 0, 0, 0], ["Ba", "6c", 0, 0, 0.224], ["Rh", "6c", 0, 0, 0.3851], ["Ir", "3b", 0, 0, 0.5], ["O", "9e", 0.5, 0, 0], ["O", "18h", 0.1571, 0.8429, 0.5572]], "relaxed_in": "r²SCAN", "starting_structure": "a guess, made by putting other elements into another crystal's structure, and relaxing or resizing it with learned potentials"}, "ground_state": {"method": "r²SCAN", "program": "dft", "energy_above_hull_meV_per_atom": 17, "magnetic_order": "ferromagnetic"}, "notes_on_the_results": {"notes": ["By Löwdin's projections in the DFT code, Ir's d orbitals hold 6.99 electrons, and dxy + dx²−y² − (dxz + dyz)/2 − dz² is +0.51, with z along the axis of Vzz. These counts move charge from anions to cations, so they compare only between sites with like neighbours, and to about 0.03 electron. A positive imbalance makes Vzz more positive, but uneven p orbitals, which aren't counted, often outweigh it.", "The gradient at Ir is less sure than the known error says.", "At Ba1, Ba2, Rh, O1 and O2, a coarser mesh of k-points may change the gradient by up to a quarter, or by 0.04 × 10²¹ V/m² where it is small.", "The remaining notes are on the crystal's structure and ground state.", "The Rh ions lie on a symmetry axis and, by a rough count from the net moment, may have their d level partly filled. Uniform strains that split it led to no clearly lower state, but no run started from a Jahn–Teller distortion that alternates from ion to ion. So r²SCAN could have missed a gap that needs such a distortion, or an order of the orbitals or charges."]}, "run_times": {"this_property": ["r²SCAN single point with electric field gradients (15 atoms, 1,323 k-points, spin-polarised): 59 s on 16 vCPUs (Intel Xeon).", "r²SCAN single point with electric field gradients on a coarser k-mesh as a check (15 atoms, 500 k-points, spin-polarised): 1.7 min on 4 vCPUs (Intel Xeon).", "r²SCAN single point (15 atoms, 784 k-points, spin-polarised): 40 s on 16 vCPUs (AMD EPYC).", "Together these used 33 vCPU-minutes."]}}